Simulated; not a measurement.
{"formula": "Y2BiH3", "space_group": "C2/m", "property": "refractive index and optical absorption", "method": {"name": "r²SCAN with spin–orbit coupling, by independent particles, with the shift that would give HSE06's gap without the coupling, and without excitons, local fields or phonons", "program": "dft", "known_error": "In our tests it missed 15 measured gaps of compounds of Tl, Pb or Bi by 0.4 eV on average, mostly too low, and eight refractive indices were 4% too high."}, "notes": ["Each transition is smeared by 0.1 eV, which limits how well an onset is placed.", "The remaining notes are on the crystal's structure and ground state.", "Without spin–orbit coupling, the gap in r²SCAN of a compound of Pb, Bi or Po can be far wider than the real one, as it is in PbTe and Bi₂Te₃.", "With spin–orbit coupling a gap in r²SCAN is usually too narrow, so it needn't be nearer the real one than the gap without."], "values": {"refractive_index_at_long_wavelengths": 4.12, "electronic_permittivity": 17.0, "refractive_index_at_589_nm": 3.55, "refractive_index_at_589_nm_by_polarisation": {"at 13° from a": 3.33, "along b": 3.11, "at 11° from c": 4.13}, "birefringence_at_long_wavelengths": 0.454, "birefringence_at_589_nm": 1.01, "abbe_number": null, "onset_of_direct_absorption_at_1_per_μm_eV": 0.46, "onset_above_band_gap_eV": 0.32, "onset_of_direct_absorption_at_10_per_μm_eV": 1.12, "direct_absorption_at_589_nm_per_μm": 37, "efficiency_of_an_ideal_solar_cell_0.5_μm_thick_by_direct_absorption_percent": 0.5}, "structure": {"cell": {"a": 14.912, "b": 3.933, "c": 7.237, "beta": 114.61}, "sites": [["Y", "4i", 0.03, 0, 0.2717], ["Y", "4i", 0.3009, 0, 0.3245], ["Bi", "4i", 0.3658, 0, 0.9546], ["H", "4i", 0.0931, 0, 0.6211], ["H", "4i", 0.1923, 0, 0.4716], ["H", "4i", 0.436, 0, 0.5905]], "relaxed_in": "r²SCAN", "starting_structure": "a calculated one from the Alexandria database"}, "ground_state": {"method": "r²SCAN", "program": "dft", "energy_above_hull_meV_per_atom": 28, "magnetic_order": "none"}, "notes_on_the_results": {"notes": ["Every transition is moved up by 0.18 eV, which without the coupling would make the least direct gap 0.60 eV, as in HSE06. The coupling narrows r²SCAN's least direct gap by 0.16 eV, to 0.26 eV, which the shift makes 0.44 eV. It narrows r²SCAN's band gap by 0.16 eV, and the same change turns the 0.30 eV in HSE06 into 0.15 eV.", "Some polarisation reaches 1 per μm at 0.44 eV, and at 0.69 eV all of them do, a spread of 0.25 eV. The first polarisation lies nearly perpendicular to the ab plane and the last along b, 90° apart.", "Up to 7 eV, the mean ε₂, smoothed by 0.1 eV, has peaks of 13 at 1.6 eV and 12 at 3.1 eV.", "Light of 589 nm lies above the direct gap, so the index there is the real part of a complex one, which we haven't tested and which can change fast with the wavelength. The mean index doesn't rise from 656 nm to 486, where it is 3.64 and 3.09, so it has no Abbe number.", "Sunlight (AM1.5G) offers 69.0 mA/cm² above the band gap of 0.15 eV, of which a film 500 nm thick on a mirror, with no reflection at its front, absorbs 65.6 by direct transitions. With only the radiative loss of a perfect absorber with that gap, a film's efficiency would be 0.5%.", "Without the coupling, by the same functional and shift, absorption would reach 1 per μm at 0.66 eV, which is 0.36 eV above its band gap of 0.30 eV; the spread between polarisations would be 0.22 eV; at 589 nm the absorption would be 33 per μm and the index 3.68; a film's efficiency would be 4.4%.", "The onsets share the error of HSE06's gap. In our tests on 27 semiconductors to which it gave under 1 eV, HSE06 missed the measured gap by 0.2 eV on average."]}, "run_times": {"this_property": ["r²SCAN single point (12 atoms, 48 k-points): 8 s on 4 vCPUs (Intel Xeon).", "HSE06 single point with band energies, 3 runs (12 atoms, 80 k-points): from 20 s (bands at 7 k-points) to 30 s (bands at 14 k-points) on 16 vCPUs (Intel Xeon), summing to 70 s.", "r²SCAN+SOC single point with band energies (12 atoms, 80 k-points, with a search for the band edges over many further k-points): 18 s on 16 vCPUs (Intel Xeon).", "r²SCAN+SOC ground state and band symmetries (12 atoms, 256 k-points): 55 s on 16 vCPUs (Intel Xeon).", "r²SCAN+SOC single point with independent-particle optics (12 atoms, 384 k-points, 3,072-point k-mesh for the optics, 200 bands): 9.5 min on 16 vCPUs (Intel Xeon).", "r²SCAN single point with independent-particle optics (12 atoms, 384 k-points, 3,072-point k-mesh for the optics, 100 bands): 94 s on 16 vCPUs (Intel Xeon).", "r²SCAN single point with independent-particle optics (12 atoms, 200 k-points, 100-point k-mesh for the optics, 100 bands, k·p interpolation between the k-points): 84 s on 4 vCPUs (Intel Xeon).", "Together these used 3.7 vCPU-hours."]}}